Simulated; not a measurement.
{"formula": "Au3In2Sn", "space_group": "P2_1/m", "property": "plasma frequency and Fermi velocity", "method": {"name": "r²SCAN", "program": "The DFT code and BoltzTraP2 26.3.1", "known_error": "In our tests on 28 metals, its plasma frequencies missed the measured ones by 13% in the median and were mostly too high, most of all in the magnets Fe and FeSn, at 1.7 and 2.6 times the measured."}, "notes": ["The sums over the Fermi surface are at 300 K, without spin–orbit coupling. The plasma frequency is Drude's, unscreened. All electrons are taken to have one mean free path λ, which isn't calculated. Correlations that make electrons heavier are left out."], "caution": "Some of these results are doubtful; see the notes after them.", "structure": {"cell": {"a": 6.879, "b": 4.333, "c": 9.302, "beta": 101.07}, "sites": [["Au", "2e", 0.1465, 0.25, 0.1639], ["Au", "2e", 0.2484, 0.25, 0.5002], ["Au", "2e", 0.3471, 0.25, 0.831], ["In", "2e", 0.5496, 0.25, 0.334], ["In", "2e", 0.7434, 0.25, -0.002], ["Sn", "2e", 0.947, 0.25, 0.6668]], "relaxed_in": "r²SCAN", "starting_structure": "a calculated one from the Alexandria database"}, "values": {"plasma_frequency_eV": 6.56, "rms_fermi_velocity_1e5_m_per_s": 9.99, "resistivity_times_mean_free_path_1e-16_ohm_m2": 12.0, "lowest_plasma_frequency_eV": 5.97, "highest_plasma_frequency_eV": 7.1, "resistivity_times_mean_free_path_along_best_axis_1e-16_ohm_m2": 10.4, "resistivity_times_mean_free_path_along_worst_axis_1e-16_ohm_m2": 14.1}, "ground_state": {"method": "r²SCAN", "program": "dft", "energy_above_hull_meV_per_atom": 65, "magnetic_order": "none"}, "notes_on_the_results": {"notes": ["The plasma frequency is 7.10 eV along b, 6.57 at 16° from c and 5.97 at 16° from the normal to the bc plane, with a root mean square of 6.56. On their own k-mesh, these sums have 0.37 states per eV and atom at the Fermi level.", "The resistivity times λ is 10.4 × 10⁻¹⁶ Ω m² along b, 12.0 at 18° from c and 14.1 at 18° from the normal to the bc plane, with a harmonic mean of 12.0.", "A check of the slopes at some points suggests that the interpolation makes the plasma frequency about 3% too low."]}, "run_times": {"this_property": ["r²SCAN single point with band energies, 28 runs (12 atoms, 180 k-points): from 20 s (bands at 320 k-points) to 92 s (bands at 858 k-points) on 16 vCPUs, summing to 25 min.", "BoltzTraP2, band interpolation and Boltzmann transport, 4 runs (12 atoms): from 11 s (9 bands, 84 irreducible k-points) to 33 s (10 bands, 1,541 irreducible k-points) on 4 vCPUs (AMD EPYC), summing to 90 s.", "BoltzTraP2, band interpolation and Boltzmann transport, 2 runs (12 atoms, 10 bands): 46 s (4,290 irreducible k-points) and 6.1 min (11,726 irreducible k-points) on 32 vCPUs.", "Together these used 10 vCPU-hours."]}}